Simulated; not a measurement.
{"formula": "BaAu2Br8", "space_group": "I422", "property": "relaxed structure and formation energy", "method": {"name": "r²SCAN+rVV10", "program": "dft"}, "notes": ["A learned potential took the relaxation's first steps, and DFT finished it. No distortion of lower symmetry was looked for, except any that an order of spins or orbitals brings, so the crystal may be unstable against one.", "The values with spin–orbit coupling rest on a further run, with no atom moved. All the others leave it out.", "The hull is built from a list of measured and predicted phases of these elements, in the same method. Most of those were relaxed by a learned potential and then loosely by DFT, which in a few left the potential's cell as it was.", "In our tests the cohesive energies of 22 transition metals missed by 0.4 eV per atom on average, and a compound carries its elements' errors in proportion.", "The formation energy is relative to bcc Ba, fcc Au and solid Br₂.", "Our list of phases has no other structure of this formula, so none was compared."], "caution": "Some of these results are doubtful; see the notes after them.", "values": {"formation_energy_eV_per_atom": -0.797, "energy_above_hull_meV_per_atom": 25, "cohesive_energy_eV_per_atom": 2.77, "band_gap_eV": 0.97, "gap_is_direct": false, "least_direct_gap_eV": 1.04, "density_g_per_cm3": 5.37, "volume_Å3_per_atom": 32.9, "magnetic_order": "none", "formation_energy_with_spin_orbit_eV_per_atom": -0.798, "band_gap_with_spin_orbit_eV": 0.87, "least_direct_gap_with_spin_orbit_eV": 1.03, "dimensions_of_bonding": 3, "is_polar": false, "nearest_neighbours_Å": {"Au–Br": 2.45, "Ba–Br": 3.3}, "neighbours": {"Ba": "8 Br at 3.30 Å", "Au": "4 Br at 2.45 Å [AuBr₄ square]", "Br": "1 Au at 2.45 Å and 1 Ba at 3.30 Å"}, "lowest_mixture_of_other_formulas": [{"formula": "AuBr3", "space_group": "P2_1/c", "share_of_atoms": 0.727, "formation_energy_eV_per_atom": -0.172, "structure_is_from": "the Materials Project"}, {"formula": "BaBr2", "space_group": "Pnma", "share_of_atoms": 0.273, "formation_energy_eV_per_atom": -2.556, "structure_is_from": "the Materials Project"}], "energy_above_that_mixture_meV_per_atom": 25}, "structure": {"cell": {"a": 7.421, "c": 13.146}, "sites": [["Ba", "2a", 0, 0, 0], ["Au", "4d", 0, 0.5, 0.25], ["Br", "16k", 0.1549, 0.3185, 0.6208]], "relaxed_in": "r²SCAN+rVV10", "before_relaxation": {"source": "a calculated one from the Alexandria database", "space_group": "I422", "cell": {"a": 7.666, "c": 13.516}, "sites": [["Ba", "2a", 0, 0, 0], ["Au", "4d", 0, 0.5, 0.25], ["Br", "16k", 0.155, 0.3262, 0.6222]]}}, "notes_on_the_results": {"notes": ["Through its 8 Br, Ba shares corners with 8 Au. Through its 4 Br, Au shares corners with 4 Ba.", "No moments survive from a start with parallel spins.", "The band gap is indirect, from a point near k = (0, 0, 0.89) to the zone-boundary point k = (0.5, 0.5, 0). The least direct gap lies at the zone-boundary point k = (0.5, 0.5, 0). Here k is in the reciprocal axes of the conventional cell.", "In our tests on compounds of Rh, Ir, Pd, Pt or Au with oxygen or a halogen, so narrow a gap in r²SCAN+rVV10 was typically 45 to 65% narrower than HSE06's, which may itself be too wide."], "on_the_method": {"known_error": "On compounds with a large volume per atom in our tests, it missed measured formation enthalpies by 0.06 eV per atom and volumes by 1.7% on average. Its competing phases and elements may have used any of our builds. Put on one zero, their energies agreed within 0.13 meV per atom in nine of ten, but about one magnetic run in fifty ended in another state."}}, "run_times": {"relaxation_and_ground_state": ["The learned potential PET-MAD, first guess at the structure, which DFT may not use (11 atoms): 12 s on 4 vCPUs (AMD EPYC).", "r²SCAN+rVV10 single point, 3 runs (11 atoms): from 14 s (32 k-points) to 25 s (5×5×5 k-mesh) on 4 vCPUs (Intel Xeon), summing to 59 s.", "r²SCAN+rVV10 relaxation (11 atoms, 3×3×3 k-mesh, 5 steps): 24 s on 4 vCPUs (Intel Xeon).", "r²SCAN+rVV10 single point with band energies (11 atoms, 75 k-points, bands at 51 k-points): 13 s on 16 vCPUs (Intel Xeon).", "r²SCAN+rVV10 single point with band energies, 2 runs (11 atoms, 75 k-points): 17 s (bands at 6 k-points) and 32 s (bands at 23 k-points) on 4 vCPUs (Intel Xeon).", "r²SCAN+rVV10+SOC single point with band energies (11 atoms, 32 k-points, bands at 10 k-points): 22 s on 16 vCPUs (Intel Xeon).", "Together these used 19 vCPU-minutes."]}}